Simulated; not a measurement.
{"formula": "Mo3Re2C", "space_group": "P4_132", "property": "Bader charges", "method": {"name": "r²SCAN, with Bader's analysis of the density", "program": "our DFT code", "known_error": "In our tests on over 100 crystals, our DFT code's and VASP's mean charges of an element differed by 0.01 e in the median, and by about 0.3 e at most, in perchlorates, where our DFT code's match a calculation with all the electrons."}, "notes": ["A Bader charge is not an oxidation state: in a salt it's usually smaller, and in an alloy it also counts how the atoms share the space.", "Our own script averages the atoms' charges, and gives any maximum of the density on a bond between two like atoms of a non-metal or metalloid to those atoms.", "Electrons between the atoms, as in an electride, count as an atom's unless the density has a maximum there.", "The values leave out spin–orbit coupling."], "values": {"mean_charges_e": {"Mo": 0.82, "Re": -0.47, "C": -1.51}, "mean_basin_volumes_Å3": {"Mo": 13.0, "Re": 16.9, "C": 9.4}}, "structure": {"cell": {"a": 6.901}, "sites": [["Mo", "12d", 0.125, 0.2061, 0.4561], ["Re", "8c", 0.0686, 0.0686, 0.0686], ["C", "4a", 0.375, 0.375, 0.375]], "relaxed_in": "r²SCAN", "starting_structure": "a calculated one from the Materials Project"}, "ground_state": {"method": "r²SCAN", "program": "our DFT code", "energy_above_hull_meV_per_atom": 82, "magnetic_order": "none"}, "run_times": {"this_property": ["Our DFT code, r²SCAN single point with Bader charges (24 atoms, 7×7×7 k-mesh): 2.0 min on 4 vCPUs (AMD EPYC)."]}}